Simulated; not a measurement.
{"formula": "Ag14Mg2Te9", "space_group": "P-1", "property": "relaxed structure and formation energy", "method": {"name": "r²SCAN+rVV10", "program": "dft"}, "notes": ["DFT took every step of the relaxation. No distortion of lower symmetry was looked for, except any that an order of spins or orbitals brings, so the crystal may be unstable against one.", "The values with spin–orbit coupling rest on a further run, with no atom moved. All the others leave it out.", "The hull is built from a list of measured and predicted phases of these elements, in the same method. Most of those were relaxed by a learned potential and then loosely by DFT, which in a few left the potential's cell as it was.", "In our tests the cohesive energies of 22 transition metals missed by 0.4 eV per atom on average, and a compound carries its elements' errors in proportion.", "A label such as Ag1 counts that element's sites, in the structure's order.", "The formation energy is relative to fcc Ag, hcp Mg and trigonal Te.", "Our list of phases has no other structure of this formula, so none was compared.", "Its band edges weren't searched for again with spin–orbit coupling, so its gap with that may be too wide. Its two gaps alone don't show whether spin–orbit coupling has inverted the bands.", "r²SCAN+rVV10 puts Cu's and Ag's filled d levels too high, so such a compound's gap is typically 0.6 to 1.1 eV too narrow, and can close.", "With spin–orbit coupling a gap in r²SCAN+rVV10 is usually too narrow, unless the bands are inverted, so it needn't be nearer the real one than the gap without."], "caution": "Some of these results are doubtful; see the notes after them.", "structure": {"cell": {"a": 7.959, "b": 8.086, "c": 11.23, "alpha": 89.65, "beta": 89.21, "gamma": 61.43}, "sites": [["Ag", "2i", 0.0169, 0.2766, 0.3841], ["Ag", "2i", 0.0505, 0.6649, 0.1112], ["Ag", "2i", 0.0839, 0.9419, 0.2576], ["Ag", "2i", 0.2272, 0.0153, 0.5729], ["Ag", "2i", 0.3468, 0.988, 0.0849], ["Ag", "2i", 0.3544, 0.6693, 0.9508], ["Ag", "2i", 0.3961, 0.6698, 0.4312], ["Mg", "2i", 0.2867, 0.3515, 0.7401], ["Te", "1a", 0, 0, 0], ["Te", "2i", 0.054, 0.6236, 0.3571], ["Te", "2i", 0.2999, 0.3351, 0.9889], ["Te", "2i", 0.3353, 0.6706, 0.6913], ["Te", "2i", 0.3991, 0.9958, 0.3348]], "relaxed_in": "r²SCAN+rVV10", "before_relaxation": {"source": "a calculated one from the Alexandria database", "space_group": "P-1", "cell": {"a": 8.102, "b": 8.203, "c": 11.39, "alpha": 89.75, "beta": 89.3, "gamma": 60.97}, "sites": [["Ag", "2i", 0.0185, 0.2886, 0.3881], ["Ag", "2i", 0.0426, 0.6665, 0.1086], ["Ag", "2i", 0.068, 0.9552, 0.2576], ["Ag", "2i", 0.2482, 0.0217, 0.5769], ["Ag", "2i", 0.3439, 0.9911, 0.0821], ["Ag", "2i", 0.3541, 0.668, 0.9451], ["Ag", "2i", 0.3967, 0.6693, 0.4294], ["Mg", "2i", 0.2851, 0.3529, 0.7398], ["Te", "1a", 0, 0, 0], ["Te", "2i", 0.0545, 0.6278, 0.3544], ["Te", "2i", 0.3033, 0.3364, 0.9878], ["Te", "2i", 0.3256, 0.6758, 0.6878], ["Te", "2i", 0.3931, 0.9926, 0.3323]]}}, "values": {"formation_energy_eV_per_atom": -0.177, "energy_above_hull_meV_per_atom": 56, "cohesive_energy_eV_per_atom": 3.0, "band_gap_eV": 0.25, "gap_is_direct": true, "least_direct_gap_eV": 0.25, "density_g_per_cm3": 7.08, "volume_Å3_per_atom": 25.39, "magnetic_order": "none", "formation_energy_with_spin_orbit_eV_per_atom": -0.17, "band_gap_with_spin_orbit_eV": 0.09, "least_direct_gap_with_spin_orbit_eV": 0.09, "dimensions_of_bonding": 3, "is_polar": false, "nearest_neighbours_Å": {"Ag–Te": 2.77, "Mg–Te": 2.8, "Ag–Ag": 2.84}, "neighbours": {"Ag1": "4 Te at 2.77 to 3.00 Å, 2 Ag at 2.88 and 2.90 Å and 1 Mg at 3.15 Å [AgTe₄, with angles of 86 to 133°]", "Ag2": "4 Te at 2.78 to 3.02 Å, 2 Ag at 2.90 and 3.01 Å and 1 Mg at 3.20 Å [AgTe₄, with angles of 93 to 123°]", "Ag3": "5 Ag at 2.88 to 3.11 Å and 4 Te (3 at 2.89 to 2.96 and 1 at 3.35 Å) [AgTe₄ tetrahedron, uneven bonds, angles 88 to 117°]", "Ag4": "4 Te at 2.81 to 3.12 Å, 3 Ag (1 at 2.90, 1 at 2.92 and 1 at 2.99 Å) and 1 Mg at 3.53 Å", "Ag5": "4 Te (2 at 2.85 and 2 at 2.89 Å), 3 Ag (1 at 2.97, 1 at 2.98 and 1 at 3.15 Å) and 1 Mg at 3.51 Å [AgTe₄ tetrahedron, angles 100 to 119°]", "Ag6": "4 Te at 2.83 to 2.96 Å and 3 Ag (1 at 2.84, 1 at 2.97 and 1 at 3.01 Å) [AgTe₄, with angles of 96 to 121°]", "Ag7": "4 Te at 2.85 to 3.05 Å, 3 Ag (1 at 2.89, 1 at 2.92 and 1 at 3.11 Å) and 1 Mg at 3.09 Å", "Mg": "4 Te (1 at 2.80, 1 at 2.83 and 2 at 2.85 Å) and 5 Ag at 3.09 to 3.53 Å [MgTe₄ tetrahedron, angles 102 to 114°]", "Te1": "8 Ag at 2.83 to 2.96 Å", "Te2 and Te5": "6 Ag at 2.78 to 3.12 Å and 1 Mg at 2.85 Å", "Te3": "1 Mg at 2.80 Å and 6 Ag at 2.80 to 3.02 Å", "Te4": "6 Ag (5 at 2.77 to 2.95 and 1 at 3.35 Å) and 1 Mg at 2.83 Å"}, "lowest_mixture_of_other_formulas": [{"formula": "Ag2Te", "space_group": "P2_1/c", "share_of_atoms": 0.84, "formation_energy_eV_per_atom": -0.081, "structure_is_from": "the Materials Project"}, {"formula": "MgTe", "space_group": "P6_3mc", "share_of_atoms": 0.16, "formation_energy_eV_per_atom": -1.029, "structure_is_from": "the Materials Project"}], "energy_above_that_mixture_meV_per_atom": 56}, "notes_on_the_results": {"notes": ["With a gap as narrow as this crystal's, r²SCAN+rVV10 can put the wrong valley lowest, as it does in Ge.", "Through its 4 Te, each Ag shares edges with 4 to 6 Ag and 0 to 1 Mg, and corners with 10 to 14 Ag (Ag–Te–Ag 83 to 180°) and 1 to 3 Mg. Through its 4 Te, Mg shares edges with 6 Ag, and corners with 12 Ag.", "No moments survive from a start with parallel spins.", "The band gap is direct, at Γ."], "on_the_method": {"known_error": "On compounds with a large volume per atom in our tests, it missed measured formation enthalpies by 0.06 eV per atom and volumes by 1.7% on average. Its competing phases and elements may have used any of our builds. Put on one zero, their energies agreed within 0.13 meV per atom in nine of ten, but about one magnetic run in fifty ended in another state."}}, "run_times": {"relaxation_and_ground_state": ["The learned potential PET-MAD, first guess at the structure, which DFT may not use (25 atoms): 13 s on 4 vCPUs (Intel Xeon).", "r²SCAN+rVV10 single point, 12 runs (25 atoms): from 13 s (24 k-points, light settings) to 60 s (75 k-points) on 16 vCPUs, summing to 6.2 min.", "r²SCAN+rVV10 relaxation, 3 runs (25 atoms): from 21 s (48 k-points, 2 steps) to 55 s (32 k-points, 8 steps) on 16 vCPUs, summing to 98 s.", "r²SCAN+rVV10 single point with band energies, 2 runs (25 atoms, 48 k-points): 25 s (bands at 30 k-points) and 53 s (bands at 154 k-points) on 16 vCPUs (AMD EPYC).", "r²SCAN+rVV10+SOC single point with band energies (25 atoms, 24 k-points, bands at 12 k-points): 42 s on 16 vCPUs (AMD EPYC).", "Together these used 2.6 vCPU-hours."]}}